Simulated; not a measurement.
{"formula": "Au5In3", "space_group": "Cmmm", "property": "Bader charges", "method": {"name": "r²SCAN, with Bader's analysis of the density", "program": "our DFT code", "known_error": "In our tests on over 100 crystals, our DFT code's and VASP's mean charges of an element differed by 0.01 e in the median, and by about 0.3 e at most, in perchlorates, where our DFT code's match a calculation with all the electrons."}, "notes": ["Sites are numbered by element in the order of the structure's list, and are given only where an element's atoms differ by 0.05 e or more.", "A Bader charge is not an oxidation state: in a salt it's usually smaller, and in an alloy it also counts how the atoms share the space.", "Our own script averages the atoms' charges, and gives any maximum of the density on a bond between two like atoms of a non-metal or metalloid to those atoms.", "Electrons between the atoms, as in an electride, count as an atom's unless the density has a maximum there.", "The values leave out spin–orbit coupling."], "structure": {"cell": {"a": 7.604, "b": 8.953, "c": 4.537}, "sites": [["Au", "2a", 0, 0, 0], ["Au", "4e", 0.25, 0.25, 0], ["Au", "4h", 0.2795, 0, 0.5], ["In", "2b", 0.5, 0, 0], ["In", "4j", 0, 0.2187, 0.5]], "relaxed_in": "r²SCAN", "starting_structure": "a calculated one from the Alexandria database"}, "values": {"mean_charges_e": {"Au": -0.48, "In": 0.81}, "charges_of_unlike_sites_e": {"Au1": -0.28, "Au2": -0.52, "Au3": -0.56}, "mean_basin_volumes_Å3": {"Au": 21.0, "In": 16.5}}, "ground_state": {"method": "r²SCAN", "program": "our DFT code", "energy_above_hull_meV_per_atom": 103, "magnetic_order": "none"}, "notes_on_the_results": {"notes": ["The remaining notes are on the crystal's structure and ground state.", "Started from a learned potential's guess instead, DFT relaxes the crystal into another form, with space group Cmmm and 19.90 Å³ per atom, which is 8 meV per atom lower.", "Another structure of this formula, one from Alexandria in space group Cmcm, lies 69 meV per atom below the crystal."]}, "run_times": {"this_property": ["Our DFT code, r²SCAN single point with Bader charges (8 atoms, 588 k-points): 38 s on 4 vCPUs (Intel Xeon)."]}}